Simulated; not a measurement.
{"material": "amorphous As₂₁Ge₁₅Te₄₉Se₁₅", "nominal_atomic_percent": {"As": 21.0, "Ge": 15.0, "Se": 15.0, "Te": 49.0}, "how_its_cells_were_made": "A learned potential (a NEP) cooled 6 melts of about 100 atoms (starting temperature 1200 K) at 0.7 K/ps, under 0.3 GPa, and another, PET-MAD, annealed them. VASP, in r²SCAN+rVV10 without spin, then relaxed each glass's atoms and volume at 0 K. The melts were cooled under a load, which was chosen to bring six trial glasses near their measured densities. So fast a quench leaves more disorder than a real glass has, and the composition may really crystallise or unmix.", "cell": "Number 2 of 6. One cell's values scatter about the glass's.", "atoms_in_the_cell": {"As": 22, "Ge": 15, "Se": 15, "Te": 50}, "structure": {"method": "A learned potential's quench, last relaxed in r²SCAN+rVV10 by our DFT code.", "cubic_cell_side_angstrom": 14.918, "positions_angstrom": {"As": [[10.63, 9.31, 12.26], [8.2, 8.82, 12.32], [14.86, 0.56, 8.36], [13.22, 2.54, 14.29], [7.61, 11.95, 6.04], [4.2, 11.75, 0.22], [3.83, 10.6, 12.94], [7.85, 8.47, 9.9], [1.27, 3.79, 6.95], [13.78, 3.93, 7.74], [2.85, 7.54, 14.43], [1.73, 10.93, 6.19], [10.72, 6.21, 13.68], [0.35, 0.8, 12.15], [7.16, 3.95, 4.33], [13.05, 7.75, 6.94], [10.08, 4.42, 0.33], [6.63, 14.22, 6.41], [8.39, 6.41, 12.87], [12.16, 12.69, 10.75], [14.13, 4.44, 12.98], [9.25, 12.96, 4.42]], "Ge": [[9.11, 1.91, 7.59], [11.16, 13.91, 13.54], [7.59, 10.41, 2.67], [12.79, 9.16, 0.6], [0.41, 10.86, 2.87], [10.04, 11.56, 11.45], [5.96, 3.15, 14.31], [0.49, 7.24, 2.5], [7.16, 3.05, 10.54], [0.99, 8.54, 13.09], [4.37, 0.37, 0.94], [5.84, 2.19, 3.18], [7.4, 5.35, 7.9], [1.18, 7.5, 6.75], [7.58, 6.79, 0.27]], "Se": [[13.66, 8.04, 13.61], [3.06, 8.92, 6.04], [7.76, 2.75, 12.83], [9.42, 2.96, 9.78], [5.88, 1.33, 9.58], [3.41, 6.14, 12.53], [6.17, 5.14, 10.0], [12.94, 12.38, 13.1], [8.41, 12.63, 2.24], [13.67, 11.3, 1.22], [1.9, 9.15, 2.13], [9.03, 12.9, 13.15], [9.0, 5.88, 1.97], [14.55, 10.34, 5.06], [7.01, 1.82, 1.08]], "Te": [[2.89, 0.2, 11.99], [14.61, 13.83, 6.41], [13.45, 6.24, 9.02], [13.02, 9.98, 8.37], [0.62, 13.8, 10.27], [1.33, 5.69, 0.59], [5.07, 12.27, 11.36], [1.42, 6.99, 11.02], [9.65, 8.98, 3.4], [10.33, 9.66, 14.86], [10.34, 7.99, 6.97], [12.54, 4.23, 1.25], [0.32, 1.77, 0.98], [3.5, 2.33, 13.94], [3.43, 0.87, 5.54], [1.73, 13.1, 3.14], [3.45, 3.1, 3.04], [11.61, 4.28, 12.1], [6.56, 3.03, 6.75], [6.57, 7.16, 6.31], [10.32, 3.94, 5.91], [7.95, 14.57, 8.93], [2.35, 1.73, 8.24], [1.1, 5.76, 4.55], [10.38, 13.02, 7.9], [11.0, 0.28, 0.9], [13.1, 4.69, 5.33], [0.44, 3.17, 11.0], [11.0, 11.03, 4.67], [4.45, 10.72, 9.11], [12.85, 7.72, 2.76], [6.27, 9.03, 0.88], [5.42, 14.54, 3.73], [5.33, 5.47, 0.36], [5.83, 10.77, 4.54], [8.36, 11.04, 9.5], [4.92, 5.34, 4.71], [9.91, 1.92, 4.0], [2.64, 5.62, 8.11], [11.52, 0.6, 7.58], [4.23, 13.58, 7.2], [0.8, 10.41, 8.66], [5.2, 8.34, 10.26], [13.5, 14.68, 1.92], [2.18, 13.5, 0.41], [12.36, 0.45, 4.87], [11.64, 0.29, 11.32], [9.97, 5.76, 8.61], [5.88, 13.59, 14.41], [1.27, 11.08, 12.72]]}}, "density": {"method": "The volume that VASP's r²SCAN+rVV10 gave after the learned potential's quench.", "known_error": "It was about 4% under the measured density in 32 chalcogenide glasses and films.", "g_per_cm3": 5.15}, "thermal_conductivity": {"method": "Calculated by the harmonic theory of Allen and Feldman, in r²SCAN+rVV10 without spin, by our plane-wave PAW DFT code. That relaxed the cell's atoms again at its volume, to 0.003 eV/Å, and found its force constants by perturbation theory, at 300 eV and Γ. They were interpolated to 4×4×4 wavevectors. The long-ranged forces of the Born charges are left out in this cell, where the filled and empty levels at that k-point, which may be a defect's, lie within 0.5 eV, and the levels there are smeared by 0.05 eV. A mode's diffusivity sums its couplings to the others by the heat flux, and we gave that sum's delta function a Gaussian's standard deviation of 0.31 meV, which is four spacings of the lower half of the modes. The modes have Bose–Einstein statistics, and the structure is frozen at every temperature. Anharmonicity, the long free paths of sound waves, any electrons' heat and a film's interfaces are left out.", "known_error": "It usually reads low, and it failed its check on changes. For about 35 chalcogenide glasses and films at room temperature, it gave a median of about 0.75 of the measured value, and 0.6 to 1.15 for eight in ten. Most bulk selenides read about 0.7, as did Ge₂Sb₂Te₅, the best-measured film, while one laboratory's films and two Te-rich glasses mostly read high. It followed the changes among bulk Ge–Ga–Se glasses, but among like tellurides it did worse than assuming none. Other temperatures are unchecked, and many such glasses soften or crystallise below 600 K.", "at_300_k_w_per_m_k": 0.121, "along_x_y_and_z_at_300_k_w_per_m_k": [0.107, 0.127, 0.13], "by_temperature_w_per_m_k": {"100 K": 0.114, "150 K": 0.119, "200 K": 0.12, "250 K": 0.121, "300 K": 0.121, "400 K": 0.122, "500 K": 0.122, "600 K": 0.122}}, "run_times": ["r²SCAN+rVV10 relaxation, perturbation theory and Allen–Feldman sums in our DFT code (102 atoms): 2,687 s on 16 vCPUs (AMD EPYC)."]}